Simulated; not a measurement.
{"material": "P4/mmm CoPt(001) on P4/nmm PaAs₂(001)", "family": "joints between two conductors", "design": {"substrate": "PaAs2", "film": "CoPt", "fit": 1}, "method": "One abrupt interface between two stoichiometric slabs in vacuum, at 0 K, with the film strained to the substrate. Indices are on the axes of each space group's standard setting. Each crystal was relaxed beforehand in r²SCAN+rVV10 in VASP. The learned potential PET-MAD ranked its faces and endings, and with D3 chose the arrangement, and but for magnetic metals and some other magnets set the film's thinning and inner displacements and each slab's far face, which DFT holds as they are. r²SCAN+rVV10 in our DFT code (PAW, 480 eV, dipole correction) relaxed up to 6 Å on each side of the interface, and the same atoms of each slab alone, for up to three pairs of endings. The values are those of the pair with the highest work of separation less the cost of its two cuts, which is the potential's less what the bare slabs gain in DFT.", "check_against_measurements": {"summary": "The works were compared with published values for 30 pairs. The 6 pairs of solid elements, whose values rest on estimated surface energies, were 0.27 J/m² off (root mean square), but the 24 of a metal on a carbide, nitride or boride, mostly measured as liquid drops and then raised by 28% (the median by which the solid metals' calculated surface energies exceed their liquids' measured surface tensions), were 1.3 J/m² too high on average, and their differences hardly beat predicting none (1.15 against 1.26 J/m²). The work functions of 41 faces, nearly all of elements, were 0.31 eV off, and 0.11 eV too low on average. Works between other compounds, and the distance, are unchecked. About a fifth of the library was added after this comparison: most of its magnets, ordered alloys and semimetals, every crystal of over 24 atoms, and those with Pr, Nd or a noble gas.", "properties": {"work of separation": {"bar": "missed, with an error in a change of 1.18 J/m², against a bar of 0.45 and 1.44 for predicting no change", "least_change_taken_as_resolved": "1.45 J/m²"}, "contact potential": {"bar": "missed, with an error in a change of 0.41 eV, against a bar of 0.30 and 0.82 for predicting no change", "least_change_taken_as_resolved": "0.45 eV"}}}, "warnings": ["Nothing tests how far the two crystals would react in time, or whether this interface could be grown. Other faces, endings or oxygen contents can give very different values."], "substrate": {"formula": "PaAs2", "space_group": "P4/nmm", "lattice_lengths_A": [3.998, 3.998, 8.139], "face": "(001)", "cells_in_the_ending": 1, "outer_planes_before_relaxing": "As, Pa at 0.7 Å, As₂ at 2.9 Å", "on_the_relaxed_bare_face": "each element's outermost atom lies at a depth of 0.0 Å for As and 0.8 Å for Pa", "bare_work_function_eV": 4.59}, "film": {"formula": "CoPt", "space_group": "P4/mmm", "lattice_lengths_A": [2.672, 2.672, 3.711], "face": "(001)", "cells_in_the_ending": 1, "outer_planes_before_relaxing": "Pt, Co at 1.9 Å", "on_the_relaxed_bare_face": "each element's outermost atom lies at a depth of 0.0 Å for Pt and 1.8 Å for Co", "note": "The lattice lengths are the unstrained crystal's, and the bare levels the strained film's.", "bare_work_function_eV": 5.21}, "fit": "9 cells of CoPt(001) on 4 of PaAs₂(001), with [010] along [100], in 63.9 Å² and 120 atoms; the film is strained by −0.2% and −0.2% in the plane and +0.3% along its normal", "values": {"work_of_separation_J_per_m2": 2.91, "shortest_distance_across_A": 2.42, "contact_potential_eV": 0.62}, "standard_errors": {"work_of_separation_J_per_m2": 0.03, "contact_potential_eV": 0.38, "shortest_distance_across_A": 0.09}, "definitions": {"work_of_separation_J_per_m2": "The energy to part the interface into two relaxed slabs, with the film still strained.", "shortest_distance_across_A": "The shortest distance between an atom of the substrate and one of the film.", "contact_potential_eV": "The film's work function less the substrate's, on the bare faces that join.", "standard_errors": "Rough allowances for tied endings, a field in a slab, charge in r²SCAN's bands or a semimetal's gap on the k-mesh. They aren't statistical, and leave out the method's own error."}, "search": ["the learned potential PET-MAD, with D3's dispersion, relaxed 32 placings of 2 pairs of endings, and has a work of separation of 3.38 J/m² for this one", "PaAs₂ ends, before relaxing and in one cell of its face, in As, Pa at 0.7 Å, As₂ at 2.9 Å", "CoPt ends, before relaxing and in one cell of its face, in Pt, Co at 1.9 Å", "the potential has no spin, and was given Ni in place of Co", "in the search, ferromagnetic CoPt kept its bulk's structure throughout"], "other_endings": ["in the same DFT with CoPt ending in Co, Pt at 1.9 Å, which ranks 0.08 J/m² behind: contact potential −0.14 eV and work of separation 2.86 J/m², with a bare work function of 4.45 eV for CoPt and Co–As nearest across (its joined cell's furthest atom, of As, moved 0.27 Å)", "another pair of endings ties with the first, in this ranking or in the potential's alone, so its values could have come first"], "bonding": "shortest distance across 2.42 Å (Pt–As, the film's atom first); contacts within 1.17 times their covalent radii and 0.7 Å of both atoms' shortest: Pt–As 14.1 per nm² at 2.42–2.77 Å, Pt–Pa 6.3 per nm² at 2.83–2.84 Å", "structure": {"cell_A": [[7.995, 0.0, 0.0], [0.0, 7.995, 0.0], [0.0, 0.0, 43.2]], "symbols": "As Pa As As Pa As As Pa As As Pa As As Pa As As Pa As As Pa As As Pa As As Pa As As Pa As As Pa As As Pa As As Pa As As Pa As As Pa As As Pa As Co Pt Co Pt Co Pt Co Pt Co Pt Co Pt Co Pt Co Pt Co Pt Co Pt Co Pt Co Pt Co Pt Co Pt Co Pt Co Pt Co Pt Co Pt Co Pt Co Pt Co Pt Co Pt Co Pt Co Pt Co Pt Co Pt Co Pt Co Pt Co Pt Co Pt Co Pt Co Pt Co Pt Co Pt Co Pt Co Pt", "substrate_atoms": 48, "positions_from_the_learned_potential_A": [[1.99, 0.0, 7.07], [7.99, 2.0, 7.82], [0.0, 7.99, 10.06], [1.99, 1.99, 10.06], [2.0, 0.0, 12.33], [0.0, 2.0, 13.01], [2.0, 0.0, 15.27], [0.0, 2.0, 15.94], [0.02, 7.95, 18.18], [2.02, 1.97, 18.18], [2.0, 0.02, 20.53], [0.02, 2.0, 20.74], [1.99, 4.0, 7.07], [7.99, 6.0, 7.82], [0.0, 3.99, 10.06], [1.99, 5.99, 10.06], [2.0, 4.0, 12.33], [0.0, 6.0, 13.01], [2.0, 4.0, 15.27], [0.0, 6.0, 15.94], [0.02, 4.01, 18.18], [2.02, 5.97, 18.21], [2.0, 3.97, 20.53], [0.02, 5.98, 21.0], [5.99, 0.0, 7.07], [3.99, 2.0, 7.82], [4.0, 7.99, 10.06], [5.99, 1.99, 10.06], [6.0, 0.0, 12.33], [4.0, 2.0, 13.01], [6.0, 0.0, 15.27], [4.0, 2.0, 15.94], [4.02, 7.95, 18.22], [5.96, 1.98, 18.18], [6.04, 0.02, 20.54], [4.02, 1.99, 21.0], [5.99, 4.0, 7.07], [3.99, 6.0, 7.82], [4.0, 3.99, 10.06], [5.99, 5.99, 10.06], [6.0, 4.0, 12.33], [4.0, 6.0, 13.01], [6.0, 4.0, 15.27], [4.0, 6.0, 15.94], [4.02, 4.0, 18.21], [5.97, 5.99, 18.22], [6.03, 3.98, 20.53], [4.01, 5.99, 21.25], [6.68, 0.64, 36.13], [0.01, 7.3, 34.27], [6.68, 0.64, 32.41], [0.01, 7.3, 30.55], [6.68, 0.64, 28.68], [0.01, 7.3, 26.82], [6.68, 0.64, 24.96], [0.01, 7.3, 23.1], [1.35, 0.64, 36.13], [2.68, 7.3, 34.27], [1.35, 0.64, 32.41], [2.68, 7.3, 30.55], [1.35, 0.64, 28.68], [2.68, 7.3, 26.82], [1.35, 0.64, 24.96], [2.68, 7.3, 23.1], [4.01, 0.64, 36.13], [5.34, 7.3, 34.27], [4.01, 0.64, 32.41], [5.34, 7.3, 30.55], [4.01, 0.64, 28.68], [5.34, 7.3, 26.82], [4.01, 0.64, 24.96], [5.34, 7.3, 23.1], [6.68, 5.97, 36.13], [0.01, 4.64, 34.27], [6.68, 5.97, 32.41], [0.01, 4.64, 30.55], [6.68, 5.97, 28.68], [0.01, 4.64, 26.82], [6.68, 5.97, 24.96], [0.01, 4.64, 23.1], [1.35, 5.97, 36.13], [2.68, 4.64, 34.27], [1.35, 5.97, 32.41], [2.68, 4.64, 30.55], [1.35, 5.97, 28.68], [2.68, 4.64, 26.82], [1.35, 5.97, 24.96], [2.68, 4.64, 23.1], [4.01, 5.97, 36.13], [5.34, 4.64, 34.27], [4.01, 5.97, 32.41], [5.34, 4.64, 30.55], [4.01, 5.97, 28.68], [5.34, 4.64, 26.82], [4.01, 5.97, 24.96], [5.34, 4.64, 23.1], [6.68, 3.31, 36.13], [0.01, 1.97, 34.27], [6.68, 3.31, 32.41], [0.01, 1.97, 30.55], [6.68, 3.31, 28.68], [0.01, 1.97, 26.82], [6.68, 3.31, 24.96], [0.01, 1.97, 23.1], [1.35, 3.31, 36.13], [2.68, 1.97, 34.27], [1.35, 3.31, 32.41], [2.68, 1.97, 30.55], [1.35, 3.31, 28.68], [2.68, 1.97, 26.82], [1.35, 3.31, 24.96], [2.68, 1.97, 23.1], [4.01, 3.31, 36.13], [5.34, 1.97, 34.27], [4.01, 3.31, 32.41], [5.34, 1.97, 30.55], [4.01, 3.31, 28.68], [5.34, 1.97, 26.82], [4.01, 3.31, 24.96], [5.34, 1.97, 23.1]], "relaxed_positions_A": [[1.99, 0.0, 7.07], [7.99, 2.0, 7.82], [0.0, 7.99, 10.06], [1.99, 1.99, 10.06], [2.0, 0.0, 12.33], [0.0, 2.0, 13.01], [2.0, 0.0, 15.27], [0.0, 2.0, 15.94], [0.0, 7.99, 18.2], [2.01, 2.0, 18.2], [2.0, -0.0, 20.52], [0.0, 2.0, 20.95], [1.99, 4.0, 7.07], [7.99, 6.0, 7.82], [0.0, 3.99, 10.06], [1.99, 5.99, 10.06], [2.0, 4.0, 12.33], [0.0, 6.0, 13.01], [2.0, 4.0, 15.27], [0.0, 6.0, 15.94], [0.0, 4.0, 18.2], [2.02, 5.99, 18.2], [2.0, 3.99, 20.52], [0.0, 5.99, 20.98], [5.99, 0.0, 7.07], [3.99, 2.0, 7.82], [4.0, 7.99, 10.06], [5.99, 1.99, 10.06], [6.0, 0.0, 12.33], [4.0, 2.0, 13.01], [6.0, 0.0, 15.27], [4.0, 2.0, 15.94], [4.0, 7.98, 18.2], [6.0, 2.0, 18.2], [6.0, -0.0, 20.52], [4.0, 1.99, 20.98], [5.99, 4.0, 7.07], [3.99, 6.0, 7.82], [4.0, 3.99, 10.06], [5.99, 5.99, 10.06], [6.0, 4.0, 12.33], [4.0, 6.0, 13.01], [6.0, 4.0, 15.27], [4.0, 6.0, 15.94], [4.0, 4.02, 18.2], [5.98, 5.99, 18.2], [6.0, 3.99, 20.52], [4.0, 5.99, 21.17], [6.67, 0.65, 36.14], [0.01, 7.31, 34.28], [6.67, 0.65, 32.42], [0.01, 7.31, 30.56], [6.67, 0.65, 28.7], [0.01, 7.31, 26.85], [6.63, 0.61, 24.98], [0.01, 7.36, 23.08], [1.34, 0.65, 36.14], [2.68, 7.31, 34.28], [1.34, 0.65, 32.42], [2.68, 7.31, 30.56], [1.34, 0.65, 28.7], [2.68, 7.31, 26.85], [1.38, 0.61, 24.98], [2.68, 7.31, 23.19], [4.01, 0.65, 36.14], [5.34, 7.31, 34.28], [4.01, 0.65, 32.42], [5.34, 7.31, 30.56], [4.01, 0.65, 28.7], [5.34, 7.31, 26.85], [4.01, 0.68, 24.98], [5.34, 7.31, 23.19], [6.67, 5.98, 36.14], [0.01, 4.65, 34.28], [6.67, 5.98, 32.42], [0.01, 4.65, 30.56], [6.67, 5.98, 28.7], [0.01, 4.65, 26.85], [6.7, 5.98, 24.98], [0.01, 4.6, 23.07], [1.34, 5.98, 36.14], [2.68, 4.65, 34.28], [1.34, 5.98, 32.42], [2.68, 4.65, 30.56], [1.34, 5.98, 28.7], [2.68, 4.65, 26.85], [1.31, 5.98, 24.98], [2.68, 4.65, 23.19], [4.01, 5.98, 36.14], [5.34, 4.65, 34.28], [4.01, 5.98, 32.42], [5.34, 4.65, 30.56], [4.01, 5.98, 28.7], [5.34, 4.65, 26.85], [4.01, 5.98, 25.05], [5.34, 4.65, 23.2], [6.67, 3.31, 36.14], [0.01, 1.98, 34.28], [6.67, 3.31, 32.42], [0.01, 1.98, 30.56], [6.67, 3.31, 28.7], [0.01, 1.98, 26.82], [6.63, 3.35, 24.98], [0.01, 1.98, 23.37], [1.34, 3.31, 36.14], [2.68, 1.98, 34.28], [1.34, 3.31, 32.42], [2.68, 1.98, 30.56], [1.34, 3.31, 28.7], [2.68, 1.98, 26.85], [1.38, 3.35, 24.98], [2.63, 1.98, 23.08], [4.01, 3.31, 36.14], [5.34, 1.98, 34.28], [4.01, 3.31, 32.42], [5.34, 1.98, 30.56], [4.01, 3.31, 28.7], [5.34, 1.98, 26.85], [4.01, 3.28, 24.98], [5.39, 1.98, 23.07]], "largest_force_eV_per_A": 0.051}, "run_times": ["structure search with the learned potential PET-MAD and D3 (120 atoms): 108 s on 16 vCPUs (Intel Xeon).", "r²SCAN+rVV10 relaxation of a slab in our DFT code, 5 runs (48 to 120 atoms): 176 to 14,537 s each on 16 vCPUs (AMD EPYC).", "r²SCAN+rVV10 single point of a slab in our DFT code, 2 runs (120 atoms): 4,316 to 10,919 s each on 60 vCPUs (Intel Xeon).", "r²SCAN+rVV10 single point of a slab in our DFT code (48 atoms): 236 s on 16 vCPUs (AMD EPYC).", "r²SCAN+rVV10 relaxation of a slab in our DFT code, 2 runs (72 atoms): 108 to 138 s each on 16 vCPUs (AMD EPYC).", "r²SCAN+rVV10 single point of a slab in our DFT code, 2 runs (72 atoms): 344 to 348 s each on 16 vCPUs (AMD EPYC)."]}